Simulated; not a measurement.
{"formula": "C22H24O2", "space_group": "P-1", "property": "orbital make-up of the electronic states", "method": {"name": "r²SCAN+rVV10, with Löwdin's projections of the states", "program": "our DFT code", "known_error": "In our tests on 61 crystals, our DFT code and VASP agreed within 0.05 eV on a centre and 1 point on a share nine times in ten, but another choice of orbitals often changes a share by 10 to 60% of itself, and typically moves a centre by 0.1 eV, or by 0.3 for an early metal's d and 0.7 for a metal's p."}, "notes": ["Our DFT code projects the states on free atoms' orbitals, made orthogonal by Löwdin's method, and our own script averages over energy, so counts and shares are approximate.", "A shell's centre is the mean energy of the middle 80% of its filled states, over all its element's atoms, and its marks are the means around their 10% and 90% points. Its count includes its share of the bonds, so a formally empty shell has one too.", "Energies are from the valence-band top, and states are counted down to −12 eV. A shell may have gaps between its marks, so its centre is a mean and needn't be a level. Weight in a distant band can pull a mark far out, and the centre too.", "The shares of the highest filled and the lowest empty state are means over any states that are degenerate with them. Those within 0.3 eV can differ, since a flatter band nearby can outweigh that state.", "The rest of the states lies in shells that aren't named, such as most elements' outer s, or in no orbital, as between the atoms.", "The remaining notes are on the crystal's structure and ground state.", "In a crystal of molecules, the gap in r²SCAN+rVV10 was typically 35 to 45% narrower than by G₀W₀ in our tests."], "caution": "Some of these results are doubtful; see the notes after them.", "values": {"filled_shells": {"C 2p": {"electrons_per_atom": 2.9, "centre_eV": -4.24, "lower_mark_eV": -9.0, "upper_mark_eV": -1.0}, "H 1s": {"electrons_per_atom": 0.8, "centre_eV": -5.04, "lower_mark_eV": -11.2, "upper_mark_eV": -2.2}, "O 2p": {"electrons_per_atom": 4.6, "centre_eV": -2.8, "lower_mark_eV": -6.1, "upper_mark_eV": -0.1}}, "shares_within_0.3_eV_of_the_valence_band_top_percent": {"O 2p": 51, "C 2p": 43, "H 1s": 1, "the rest": 4}, "shares_within_0.3_eV_of_the_conduction_band_bottom_percent": {"C 2p": 69, "O 2p": 28, "H 1s": 1, "the rest": 2}, "shares_of_the_highest_filled_state_percent": {"O 2p": 66, "C 2p": 28, "H 1s": 1, "the rest": 6}, "shares_of_the_lowest_empty_state_percent": {"C 2p": 67, "O 2p": 31, "H 1s": 1, "the rest": 2}}, "structure": {"cell": {"a": 5.897, "b": 7.956, "c": 9.963, "alpha": 107.98, "beta": 104.49, "gamma": 102.08}, "sites": [["C", "2i", 0.0456, 0.49, 0.293], ["C", "2i", 0.0758, 0.7708, 0.9554], ["C", "2i", 0.162, 0.9682, 0.7663], ["C", "2i", 0.165, 0.6798, 0.8279], ["C", "2i", 0.22, 0.0819, 0.6909], ["C", "2i", 0.2419, 0.8118, 0.753], ["C", "2i", 0.3606, 0.043, 0.5988], ["C", "2i", 0.3788, 0.6148, 0.8926], ["C", "2i", 0.3826, 0.7735, 0.6604], ["C", "2i", 0.4142, 0.1638, 0.5165], ["C", "2i", 0.4424, 0.8867, 0.584], ["H", "2i", 0.0192, 0.4356, 0.6199], ["H", "2i", 0.0319, 0.674, 0.0096], ["H", "2i", 0.0914, 0.1948, 0.0852], ["H", "2i", 0.0498, 1.0013, 0.8354], ["H", "2i", 0.1139, 0.5853, 0.2423], ["H", "2i", 0.199, 0.4492, 0.3459], ["H", "2i", 0.1553, 0.2015, 0.7009], ["H", "2i", 0.2183, 0.8971, 0.0405], ["H", "2i", 0.3165, 0.5221, 0.9463], ["H", "2i", 0.4429, 0.5378, 0.8064], ["H", "2i", 0.4423, 0.6508, 0.6414], ["H", "2i", 0.4664, 0.2679, 0.022], ["O", "2i", 0.3429, 0.3003, 0.531]], "relaxed_in": "r²SCAN+rVV10", "starting_structure": "a measured one from the Crystallography Open Database"}, "ground_state": {"method": "r²SCAN+rVV10", "program": "our DFT code", "energy_above_hull_meV_per_atom": 121, "magnetic_order": "none"}, "notes_on_the_results": {"notes": ["What a shell has below the lowest energy that is counted, as in the 2s bands of N, O and F, is left out, so its count can be short. That limit may run through a band here, so the marks and centres of H 1s may depend on it.", "The remaining notes are on the crystal's structure and ground state.", "Its volume ends 6% smaller than in the measured structure from which it began. The calculation leaves out thermal and zero-point expansion."]}, "run_times": {"this_property": ["Our DFT code, r²SCAN+rVV10 single point with density of states (48 atoms, 60 k-points, 560-point k-mesh for the density of states): 73 s on 16 vCPUs (AMD EPYC)."]}}